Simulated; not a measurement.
{"formula": "La2Mg4NiRu", "space_group": "Amm2", "property": "Mössbauer parameters", "of": {"nucleus": "99Ru"}, "method": {"name": "r²SCAN", "program": "dft", "known_error": "In our tests its isomer shifts missed 11 measured ones by 0.06 mm/s on average, of a range of 1.9."}, "notes": ["The parameters are for atoms at rest. Velocities are for the γ ray of 89.4 keV. The coupling is eQVzz, for the excited level's tabulated quadrupole moment Q of +231 mb (Stone, IAEA, INDC(NDS)-0833, 2021).", "The isomer shift is against Ru metal, from the density at the nucleus by a straight line that is fitted to the measured shifts of 11 sites. Four of those are complex ions, which we calculated in salts of our own choice. We haven't compared this nucleus's calculated couplings with measured ones."], "structure": {"cell": {"a": 8.758, "b": 3.983, "c": 10.411}, "sites": [["La", "2a", 0, 0, 0], ["La", "2b", 0.5, 0, 0.1404], ["Mg", "4c", 0.1917, 0, 0.7223], ["Mg", "4c", 0.3064, 0, 0.4146], ["Ni", "2a", 0, 0, 0.3013], ["Ru", "2b", 0.5, 0, 0.8221]], "relaxed_in": "r²SCAN", "starting_structure": "a calculated one from the Open Quantum Materials Database"}, "values": {"sites": {"Ru": {"isomer_shift_mm_per_s": -0.07, "quadrupole_coupling_mm_per_s": -1.03, "Vzz_1e21_V_per_m2": -13.4, "asymmetry": 0.18, "Vzz_axis": "along a"}}}, "ground_state": {"method": "r²SCAN", "program": "dft", "energy_above_hull_meV_per_atom": 28, "magnetic_order": "none"}, "notes_on_the_results": {"notes": ["By Löwdin's projections, Ru's d orbitals hold 7.93 electrons, and dxy + dx²−y² − (dxz + dyz)/2 − dz² is −0.08, with z along the axis of Vzz. These counts move charge from anions to cations, so they compare only between sites with like neighbours, and to about 0.03 electron. A positive imbalance makes Vzz more positive, but uneven p orbitals, which aren't counted, often outweigh it."]}, "run_times": {"this_property": ["r²SCAN single point with electric field gradients, 2 runs (8 atoms): 22 s (1,024 k-points) and 36 s (2,304 k-points) on 16 vCPUs (AMD EPYC).", "r²SCAN single point (8 atoms, 600 k-points): 54 s on 4 vCPUs (AMD EPYC).", "Together these used 19 vCPU-minutes."]}}